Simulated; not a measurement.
{"formula": "AuSc7S5", "space_group": "Cmcm", "property": "Mössbauer parameters", "of": {"nucleus": "197Au"}, "method": {"name": "r²SCAN", "program": "dft", "known_error": "Those of linear gold(I) were 11 to 38% too small, and those of square-planar gold(III) up to 1.9 mm/s off, most of all where the measured one is near zero."}, "notes": ["Spin–orbit coupling is left out, which can move the gradients at and beside Au. In our tests it moved some heavy elements' by next to nothing, and Bi's in Bi₂Se₃ by over half.", "Where the asymmetry is near 1, the signs and Vzz's axis say little.", "The line was fitted to shifts from −1.47 to +2.45 mm/s, so one outside that range may be further off."], "structure": {"cell": {"a": 3.657, "b": 12.12, "c": 21.986}, "sites": [["Au", "4c", 0, 0.1993, 0.25], ["Sc", "4c", 0, 0.5241, 0.25], ["Sc", "8f", 0, 0.0901, 0.1102], ["Sc", "8f", 0, 0.1849, 0.6766], ["Sc", "8f", 0, 0.3618, 0.0363], ["S", "4a", 0, 0, 0], ["S", "8f", 0, 0.2752, 0.5716], ["S", "8f", 0, 0.4519, 0.1412]], "relaxed_in": "r²SCAN", "starting_structure": "a calculated one from the Alexandria database"}, "values": {"sites": {"Au": {"isomer_shift_mm_per_s": null, "quadrupole_splitting_mm_per_s": -2.19, "Vzz_1e21_V_per_m2": -18.6, "asymmetry": 0.84, "Vzz_axis": "along c"}}}, "ground_state": {"method": "r²SCAN", "program": "dft", "energy_above_hull_meV_per_atom": 5, "magnetic_order": "none"}, "notes_on_the_results": {"notes": ["The parameters are for atoms at rest. Velocities are for the γ ray of 77.3 keV. The splitting has the sign of eQVzz, for the ground level's tabulated quadrupole moment Q of +547 mb (Stone, IAEA, INDC(NDS)-0833, 2021).", "At Au the isomer shift comes out as +6.56 mm/s.", "By Löwdin's projections in the DFT code, Au's d orbitals hold 9.54 electrons, and dxy + dx²−y² − (dxz + dyz)/2 − dz² is −0.01, with z along the axis of Vzz. These counts move charge from anions to cations, so they compare only between sites with like neighbours, and to about 0.03 electron. A positive imbalance makes Vzz more positive, but uneven p orbitals, which aren't counted, often outweigh it.", "The isomer shift is against a source in Pt, from the density at the nucleus by a straight line that is fitted to the measured shifts of 12 sites. It misses those by nearly a fifth of their range, so the shift isn't given as a value."]}, "run_times": {"this_property": ["r²SCAN single point with electric field gradients (26 atoms, 300 k-points): 92 s on 4 vCPUs (Intel Xeon).", "r²SCAN single point with electric field gradients on a coarser k-mesh as a check (26 atoms, 160 k-points): 46 s on 4 vCPUs (Intel Xeon).", "r²SCAN single point (26 atoms, 216 k-points): 40 s on 16 vCPUs (AMD EPYC).", "Together these used 20 vCPU-minutes."]}}